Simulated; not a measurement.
{"formula": "Rb2KIrF6", "space_group": "C2/m", "property": "Bader charges", "method": {"name": "r²SCAN, with Bader's analysis of the density", "program": "our DFT code", "known_error": "In our tests on over 100 crystals, our DFT code's and VASP's mean charges of an element differed by 0.01 e in the median, and by about 0.3 e at most, in perchlorates, where our DFT code's match a calculation with all the electrons."}, "notes": ["A Bader charge is not an oxidation state: in a salt it's usually smaller, and in an alloy it also counts how the atoms share the space.", "Our own script averages the atoms' charges, and gives any maximum of the density on a bond between two like atoms of a non-metal or metalloid to those atoms.", "The values leave out spin–orbit coupling.", "The remaining notes are on the crystal's structure and ground state.", "In our tests on compounds of Rh, Ir, Pd, Pt or Au with oxygen or a halogen, the gap in r²SCAN was typically 30 to 50% narrower than HSE06's, which may itself be too wide.", "With spin–orbit coupling a gap in r²SCAN is usually too narrow, so it needn't be nearer the real one than the gap without."], "structure": {"cell": {"a": 10.83, "b": 6.196, "c": 6.465, "beta": 124.76}, "sites": [["Rb", "4i", 0.2436, 0, 0.7399], ["K", "2a", 0, 0, 0], ["Ir", "2d", 0, 0.5, 0.5], ["F", "4i", 0.2801, 0, 0.2148], ["F", "8j", 0.0357, 0.2729, 0.3165]], "relaxed_in": "r²SCAN", "starting_structure": "a calculated one from the Open Quantum Materials Database"}, "values": {"mean_charges_e": {"Rb": 0.92, "K": 0.89, "Ir": 1.7, "F": -0.74}, "mean_basin_volumes_Å3": {"Rb": 26.5, "K": 17.7, "Ir": 13.8, "F": 15.6}}, "ground_state": {"method": "r²SCAN", "program": "our DFT code", "energy_above_hull_meV_per_atom": 0, "magnetic_order": "none"}, "notes_on_the_results": {"notes": ["The remaining notes are on the crystal's structure and ground state.", "The crystal's relaxation began in space group P-1 with 10 atoms in the primitive cell, and ended within 0.03 Å of the higher symmetry of space group C2/m."]}, "run_times": {"this_property": ["Our DFT code, r²SCAN single point with Bader charges (10 atoms, 6×6×6 k-mesh): 8 s on 16 vCPUs (Intel Xeon)."]}}